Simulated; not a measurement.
{"formula": "SnP4O12", "space_group": "C2/c", "property": "refractive index and optical absorption", "method": {"name": "r²SCAN by independent particles, moved to HSE06's gap, without excitons, local fields, phonons or spin–orbit coupling", "program": "dft", "known_error": "In our tests on 54 crystals with direct gaps over 1.2 eV, it missed the refractive index measured below the gap by 3% on average, while Abbe numbers were about a quarter too high, and absorption near the edge was often only half the measured."}, "notes": ["The remaining notes are on the crystal's structure and ground state.", "The gap in r²SCAN is typically 20 to 30% too narrow, by our tests."], "caution": "The crystal's structure or ground state is in some doubt; see the notes after the results.", "structure": {"cell": {"a": 12.106, "b": 8.291, "c": 10.261, "beta": 121.09}, "sites": [["Sn", "4e", 0, 0.055, 0.25], ["P", "8f", 0.002, 0.2635, 0.9736], ["P", "8f", 0.206, 0.4884, 0.1841], ["O", "8f", 0.0229, 0.2315, 0.3999], ["O", "8f", 0.0277, 0.1214, 0.904], ["O", "8f", 0.1086, 0.3655, 0.657], ["O", "8f", 0.1225, 0.3794, 0.0336], ["O", "8f", 0.1914, 0.0582, 0.3416], ["O", "8f", 0.2412, 0.408, 0.3263]], "relaxed_in": "r²SCAN", "starting_structure": "a calculated one from the Alexandria database"}, "values": {"refractive_index_at_long_wavelengths": 1.59, "electronic_permittivity": 2.54, "refractive_index_at_589_nm": 1.6, "refractive_index_at_589_nm_by_polarisation": {"at 19° from a": 1.6, "along b": 1.6, "at 12° from c": 1.62}, "birefringence_at_long_wavelengths": 0.022, "birefringence_at_589_nm": 0.022, "abbe_number": 75, "onset_of_direct_absorption_at_1_per_μm_eV": 6.23, "onset_above_band_gap_eV": 0.48, "onset_of_direct_absorption_at_10_per_μm_eV": 7.51, "direct_absorption_at_589_nm_per_μm": 0, "efficiency_of_an_ideal_solar_cell_0.5_μm_thick_by_direct_absorption_percent": 0.0}, "ground_state": {"method": "r²SCAN", "program": "dft", "energy_above_hull_meV_per_atom": 20, "magnetic_order": "none"}, "notes_on_the_results": {"notes": ["Every transition is moved up by 1.19 eV, which makes the least direct gap 5.76 eV, as in HSE06. That is also its band gap, to within 0.02 eV.", "The transition across r²SCAN's least direct gap, at Γ, is forbidden or nearly so: its Kane energy 2|p|²/m is under 0.01 eV. The first transition at that point whose mean Kane energy is 1 eV or more lies 1.52 eV higher.", "Direct absorption that is under 1 per μm, but can still matter in a thick piece, begins at the least direct gap of 5.76 eV.", "Some polarisation reaches 1 per μm at 6.20 eV, and at 6.57 eV all of them do, a spread of 0.37 eV. The first polarisation lies at 59° from a and the last at 18° from a, 77° apart.", "Up to 13 eV, the mean ε₂, smoothed by 0.1 eV, has peaks of 0.17 at 6.6 eV, 0.81 at 7.8 eV, 0.71 at 9.1 eV and 3.3 at 11.4 eV.", "The onsets share the error of HSE06's gap. In our tests on crystals other than halides to which it gave 4 to 6 eV, HSE06 missed 14 measured band gaps by 0.4 eV on average, nearly always too narrow, and 28 edges of absorption by as much, either way.", "The remaining notes are on the crystal's structure and ground state.", "Only estimates put some other structures of this formula higher, so one may still be lower. They rest partly on a stored DFT result in the DFT code's r²SCAN+rVV10, shifted by a fit to the scale of the DFT code's r²SCAN, and partly on structures that a learned potential relaxed, and DFT didn't."]}, "run_times": {"this_property": ["HSE06 single point with band energies (34 atoms, 16 k-points, bands at 4 k-points): 33 s on 16 vCPUs (AMD EPYC).", "r²SCAN single point with independent-particle optics (34 atoms, 45 k-points, 203 bands, k·p interpolation between the k-points): 32 s on 16 vCPUs (AMD EPYC).", "r²SCAN single point with independent-particle optics (34 atoms, 45 k-points, 1 k-point for the optics, 62 empty bands): 9 s on 16 vCPUs (AMD EPYC).", "Together these used 20 vCPU-minutes."]}}